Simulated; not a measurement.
{"formula": "Rb2CaHgBr6", "space_group": "P2_1/c", "property": "orbital make-up of the electronic states", "method": {"name": "r²SCAN+rVV10, with Löwdin's projections of the states", "program": "our DFT code", "known_error": "In our tests on 61 crystals, our DFT code and VASP agreed within 0.05 eV on a centre and 1 point on a share nine times in ten, but another choice of orbitals often changes a share by 10 to 60% of itself, and typically moves a centre by 0.1 eV, or by 0.3 for an early metal's d and 0.7 for a metal's p."}, "notes": ["Our DFT code projects the states on free atoms' orbitals, made orthogonal by Löwdin's method, and our own script averages over energy, so counts and shares are approximate.", "A shell's centre is the mean energy of the middle 80% of its filled states, over all its element's atoms, and its marks are the means around their 10% and 90% points. Its count includes its share of the bonds, so a formally empty shell has one too.", "Energies are from the valence-band top, and states are counted down to −17 eV. A shell may have gaps between its marks, so its centre is a mean and needn't be a level. Weight in a distant band can pull a mark far out, and the centre too.", "The shares of the highest filled and the lowest empty state are means over any states that are degenerate with them. Those within 0.3 eV can differ, since a flatter band nearby can outweigh that state.", "The empty d shell of Ca is projected on for the shares, and not for the counts.", "The d shell of Ca is wide enough to take in part of the neighbours' states, so its weight in the filled states can be too high.", "These states are calculated without spin–orbit coupling, which would split Br 4p, Hg 5d and Rb 4p.", "The remaining notes are on the crystal's structure and ground state.", "The gap of a halide in r²SCAN+rVV10 is typically 25 to 35% too narrow, by our tests.", "With spin–orbit coupling a gap in r²SCAN+rVV10 is usually too narrow, so it needn't be nearer the real one than the gap without."], "caution": "Some of these results are doubtful; see the notes after them.", "structure": {"cell": {"a": 7.561, "b": 7.967, "c": 13.329, "beta": 124.18}, "sites": [["Rb", "4e", 0.2779, 0.0764, 0.7513], ["Ca", "2a", 0, 0, 0], ["Hg", "2d", 0.5, 0, 0.5], ["Br", "4e", 0.1709, 0.0064, 0.2534], ["Br", "4e", 0.2345, 0.6932, 0.0402], ["Br", "4e", 0.3508, 0.1982, 0.0404]], "relaxed_in": "r²SCAN+rVV10", "starting_structure": "a calculated one from the Alexandria database"}, "values": {"filled_shells": {"Rb 4p": {"electrons_per_atom": 6.0, "centre_eV": -8.92, "lower_mark_eV": -9.0, "upper_mark_eV": -8.9}, "Hg 5d": {"electrons_per_atom": 10.0, "centre_eV": -5.3, "lower_mark_eV": -5.5, "upper_mark_eV": -4.2}, "Br 4p": {"electrons_per_atom": 5.7, "centre_eV": -1.03, "lower_mark_eV": -2.6, "upper_mark_eV": -0.3}}, "shares_within_0.3_eV_of_the_valence_band_top_percent": {"Br 4p": 92, "Hg 5d": 6, "Ca 3d": 1, "the rest": 1}, "shares_within_0.3_eV_of_the_conduction_band_bottom_percent": {"Br 4p": 31, "Ca 3d": 5, "the rest": 65}, "shares_of_the_highest_filled_state_percent": {"Br 4p": 92, "Hg 5d": 7, "the rest": 1}, "shares_of_the_lowest_empty_state_percent": {"Br 4p": 26, "the rest": 73}}, "ground_state": {"method": "r²SCAN+rVV10", "program": "our DFT code", "energy_above_hull_meV_per_atom": 31, "magnetic_order": "none"}, "notes_on_the_results": {"notes": ["The highest energy at which Rb 4p holds most of the states is −8.87 eV, and the next band begins 3.30 eV above that.", "The rest of the states lies in shells that aren't named, such as most elements' outer s, or in no orbital, as between the atoms. At the conduction-band bottom it is so large that the named shells are a poor description. Most metals' empty p shells aren't projected on, so their neighbours' counts and shares take in part of that weight."]}, "run_times": {"this_property": ["Our DFT code, r²SCAN+rVV10 single point with density of states, 2 runs (20 atoms, 48 k-points, 280-point k-mesh for the density of states): 33 s to 1.9 min each on 16 vCPUs.", "Of these, the runs added for the analysis of the shells (methods run: r²SCAN+rVV10) used 31 vCPU-minutes.", "Of these, the runs added for the analysis of the band edges (methods run: r²SCAN+rVV10) used 8.8 vCPU-minutes.", "A calculation may also rest on runs that weren't added for it."]}}